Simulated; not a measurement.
{"formula": "Mn2PaO6", "space_group": "I4/mmm", "property": "Bader charges", "method": {"name": "r²SCAN+U (U = 1.7 eV on Mn), with Bader's analysis of the density", "program": "our DFT code", "known_error": "In our tests on over 100 crystals, our DFT code's and VASP's mean charges of an element differed by 0.01 e in the median, and by about 0.3 e at most, in perchlorates, where our DFT code's match a calculation with all the electrons."}, "notes": ["A Bader charge is not an oxidation state: in a salt it's usually smaller, and in an alloy it also counts how the atoms share the space.", "Our own script averages the atoms' charges, and gives any maximum of the density on a bond between two like atoms of a non-metal or metalloid to those atoms.", "Electrons between the atoms, as in an electride, count as an atom's unless the density has a maximum there.", "The values leave out spin–orbit coupling.", "The remaining notes are on the crystal's structure and ground state.", "Few compounds of Pa have been made, so a missing competing phase is likelier than usual.", "r²SCAN+U can choose the wrong magnetic order, or give one to a crystal that really has none."], "caution": "The crystal's structure or ground state is in some doubt; see the notes after the results.", "structure": {"cell": {"a": 3.974, "c": 12.202}, "sites": [["Mn", "4d", 0, 0.5, 0.25], ["Pa", "2a", 0, 0, 0], ["O", "4e", 0, 0, 0.2418], ["O", "8g", 0, 0.5, 0.0983]], "relaxed_in": "r²SCAN+U (U = 1.7 eV on Mn)", "starting_structure": "a calculated one from the Alexandria database"}, "values": {"mean_charges_e": {"Mn": 1.91, "Pa": 3.07, "O": -1.15}, "mean_basin_volumes_Å3": {"Mn": 6.9, "Pa": 14.9, "O": 11.3}}, "ground_state": {"method": "r²SCAN+U", "program": "our DFT code", "energy_above_hull_meV_per_atom": 107, "magnetic_order": "antiferromagnetic"}, "notes_on_the_results": {"notes": ["The remaining notes are on the crystal's structure and ground state.", "The Mn ions lie on a symmetry axis and, by a rough count from the net moment, may have their d level partly filled, and no run started from a Jahn–Teller distortion that alternates from ion to ion. So r²SCAN+U could have missed a gap that needs such a distortion, or an order of the orbitals or charges.", "The crystal comes out as a metal with its U, which suits insulators: a U favours moments, and an order of charges or orbitals that would open a gap can be missed."]}, "run_times": {"this_property": ["Our DFT code, r²SCAN+U single point with Bader charges (9 atoms, 972 k-points, spin-polarised): 87 s on 4 vCPUs (Intel Xeon)."]}}